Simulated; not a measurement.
{"formula": "La4FeSb2S10", "space_group": "Pbcm", "property": "vacancy", "of": {"defect": "Fe vacancy", "charge": 0}, "method": {"name": "r²SCAN supercell, relaxed in a fixed cell", "program": "dft", "known_error": "In 25 pure metals the vacancy's energy was 0.3 eV from the measured one on average and up to 1.1 eV off, and five vacancies other than O's in compounds with a gap were 0.2 to 1.1 eV too low; no alloy or metallic compound was checked, and of magnetic compounds only two oxides, whose O vacancies were 0.3 and 0.9 eV too high."}, "notes": ["It is in an antiferromagnetic supercell of 136 atoms that repeats every 15.4 Å.", "In the compound the chemical potential of Fe is at most its element's, and wherever it is lower, the vacancy costs less by as much.", "Only the neutral defect was calculated, though in a crystal with a gap a charged one may cost less.", "The values leave out spin–orbit coupling.", "The remaining notes are on the crystal's structure and ground state.", "r²SCAN can choose the wrong magnetic order, or give one to a crystal that really has none."], "caution": "Some of these results are doubtful; see the notes after them.", "values": {"formation_energy_with_its_atom_put_in_its_element_eV": 0.54, "the_same_with_no_atom_moved_eV": 1.12, "element_as": "ferromagnetic bcc Fe (space group Im-3m)", "change_of_net_moment_muB": 4.0}, "structure": {"cell": {"a": 15.109, "b": 7.679, "c": 13.352}, "sites": [["La", "4c", 0.1245, 0.25, 0], ["La", "4c", 0.6256, 0.25, 0], ["La", "4d", 0.1907, 0.618, 0.25], ["La", "4d", 0.4376, 0.3773, 0.25], ["Fe", "4c", 0.3767, 0.25, 0], ["Sb", "4d", 0.0366, 0.9566, 0.25], ["Sb", "4d", 0.2841, 0.0455, 0.25], ["S", "4d", 0.1265, 0.2354, 0.25], ["S", "4d", 0.3739, 0.7598, 0.25], ["S", "8e", 0.0441, 0.5744, 0.1049], ["S", "8e", 0.2088, 0.588, 0.605], ["S", "8e", 0.2914, 0.0768, 0.6012], ["S", "8e", 0.4639, 0.0884, 0.1045]], "relaxed_in": "r²SCAN", "starting_structure": "a measured one from the Crystallography Open Database"}, "ground_state": {"method": "r²SCAN", "program": "dft", "energy_above_hull_meV_per_atom": 0, "magnetic_order": "antiferromagnetic"}, "notes_on_the_results": {"notes": ["In the unrelaxed cell, electrons or holes crowd the bands, for which our own rough estimate has taken 0.25 eV off. Without such corrections, relaxing gains 0.83 eV.", "Relaxing moves the nearest atoms: 4 S by 0.04 Å outwards on average.", "The crystal's gap in r²SCAN is 0.39 eV, and the vacancy leaves 4.0 empty states in it, about 0.1 eV above the valence band.", "The vacancy is set against the supercell relaxed without it, which lies 0.15 eV under the undistorted crystal. A learned potential (PET-OMat) gave DFT its first guess. It finds the crystal itself ready to distort, as DFT does, so it didn't look for other minima, and one may be lower. Six further starting structures for DFT had a new bond between two of the vacancy's anions, or one anion moved into the empty site. One of the first kind gave the lowest form, though those anions moved apart again. Its lead over the other forms may include the crystal's own gain. Also relaxed: the same site from its first guess, 0.11 eV higher (its largest move is La's 0.23 Å); the same site from a starting structure with bonded anions, 0.14 eV higher (its largest move is La's 0.22 Å); the same site from a starting structure with an anion in the empty site, 1.88 eV higher (its largest move is S's 0.93 Å and its shortest new contact is S–S at 2.10 Å).", "The remaining notes are on the crystal's structure and ground state.", "The ground state's band edges weren't searched for again with spin–orbit coupling, so its gap with that may be too wide.", "Without a U, the gap in r²SCAN of a compound with moments on an open d shell can be several times too narrow."]}, "run_times": {"this_property": ["The learned potential PET-OMat, relaxations of a supercell with a vacancy (135 atoms, 1 defect position): 88 s on 16 vCPUs (AMD EPYC).", "r²SCAN relaxation in a fixed cell, 8 runs (4 k-points, spin-polarised): from 7.1 min (135 atoms, 7 steps) to 21 min (135 atoms, 20 steps) on 16 vCPUs (AMD EPYC), summing to 1.7 h.", "r²SCAN single point, 8 runs (spin-polarised): from 74 s (68 atoms, 8 k-points) to 15 min (135 atoms, 3×3×3 k-mesh) on 16 vCPUs (AMD EPYC), summing to 46 min.", "r²SCAN single point, 2 runs (3×3×3 k-mesh, spin-polarised): 13 min (135 atoms) and 14 min (136 atoms) on 32 vCPUs (AMD EPYC).", "Together these used 54 vCPU-hours.", "Its runs, timed or not, include those on the perfect crystal, but not any shared ones behind its element's energy."]}}